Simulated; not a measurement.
{"formula": "BiInS3", "space_group": "P2_1/m", "property": "point defect", "of": {"defect": "S vacancy", "site": ["S", "2e", 0.748, 0.25, 0.4799]}, "method": {"name": "DD-RSH-CAM supercell at one k-point, with the atoms held where r²SCAN+rVV10 left them after a search in PBEsol, and corrected for its size", "program": "VASP 6.6.1, with our DFT code for the band gap and the permittivities, and pydefect 0.10.1 for the correction", "known_error": "Seven anion vacancies' levels were 0.2 eV from measured ones on average."}, "notes": ["Charges from +2 to 0 were calculated, in a supercell of 50 atoms whose images lie 10.2 Å apart. There, at one mean-value k-point, away from Γ, VASP relaxed nine defect structures with PBEsol, and then, with r²SCAN+rVV10, the best at each charge that the defect held. A relaxation stops, often at its first step in the second functional, once it is predicted to gain under 4 meV more in the first or 8 meV in the second, and that gain is counted. One that runs out of steps may have up to 50 meV left. The size correction (after Kumagai and Oba) uses a static permittivity of 14 to 48 by axis. Of three sites it is on the one that is lowest at a charge of +2, by 0.12 and 0.24 eV in PBEsol. Its other charges were started only there, and on another site its levels may differ.", "The remaining notes are on the crystal's structure and ground state.", "Without spin–orbit coupling, the gap in r²SCAN+rVV10 of a compound of Pb, Bi or Po can be far wider than the real one, as it is in PbTe and Bi₂Te₃.", "With spin–orbit coupling a gap in r²SCAN+rVV10 is usually too narrow, so it needn't be nearer the real one than the gap without."], "caution": "Some of these results are doubtful; see the notes after them.", "values": {"host_band_gap_eV": 2.08, "stable_charges": [2, 0], "further_charges_may_be_stable": true, "transition_levels": [{"charges": "+2/0", "above_valence_band_eV": 1.17, "below_conduction_band_eV": 0.91}]}, "structure": {"cell": {"a": 6.535, "b": 3.887, "c": 9.791, "beta": 92.66}, "sites": [["Bi", "2e", 0.1092, 0.25, 0.3512], ["In", "2e", 0.7436, 0.25, 0.9946], ["S", "2e", 0.0713, 0.25, 0.851], ["S", "2e", 0.4269, 0.25, 0.1474], ["S", "2e", 0.748, 0.25, 0.4799]], "relaxed_in": "r²SCAN+rVV10", "starting_structure": "a calculated one from the Materials Project"}, "ground_state": {"method": "r²SCAN+rVV10", "program": "our DFT code", "energy_above_hull_meV_per_atom": 29, "magnetic_order": "none"}, "notes_on_the_results": {"notes": ["VASP then ran DD-RSH-CAM on three of the defect's structures and on the perfect cell, with the atoms held. Those are the states that were stable in r²SCAN or might become so, and the hybrid hasn't tested any other charge. The valence-band top is the perfect cell's highest level, moved by r²SCAN's step from its k-point to the true top, and the gap of 2.1 eV is DD-RSH-CAM's by our DFT code. These values leave out spin–orbit coupling, which narrows the ground state's gap by 0.50 eV. DD-RSH-CAM's share of exact exchange falls from 100% at short range to 11% at long range, which is the inverse of the crystal's electronic permittivity, and is half way between at 0.4 Å.", "As the Fermi level rises through the gap, the defect's charge seems to go from +2 to 0. (+2/0) lies 1.17 eV above the valence-band top and 0.91 eV below the conduction-band bottom. It takes more than one electron at once (negative U), and there the charge +1 lies 0.22 eV higher. No negative state was found to be stable in the gap.", "Counting from the valence-band top, the study from r²SCAN+rVV10's energies, in HSE06's gap of 2.0 eV, has (+2/0) at 0.99 eV. That puts (+2/0) 0.98 eV below HSE06's conduction-band bottom.", "At a charge of +2, its 3 nearest Bi (at first 2.69 to 2.73 Å away) move about 0.1 Å outwards. At a charge of 0, its 3 nearest Bi (at first 2.69 to 2.73 Å away) move about 0.15 Å inwards.", "No run was made at a negative charge, since the search stops where PBEsol shows no level of the defect's own for more electrons, so such a state isn't ruled out.", "The study in r²SCAN has these doubts, which the hybrid hasn't tested. A separate search, for the crystal's doping limits, found this defect lower, with a formation energy at the valence-band top of 4.03 eV at a charge of −2, though perhaps on another site. So a stable charge or a level may be missing or wrong here.", "The remaining notes are on the crystal's structure and ground state.", "The crystal lies 29 meV per atom above another structure of this formula, one built by analogy with a form of InSbS₃, in space group Pnma."]}, "run_times": {"this_property": ["Our DFT code, r²SCAN DFPT permittivity and Born charges with their ground state (10 atoms, 60 k-points, further k-points of its own for the field's response): 39 s on 16 vCPUs (AMD EPYC).", "Our DFT code, RPA@r²SCAN dielectric matrix at one q-point with its ground state (10 atoms, 2 k-points, 1,036 empty bands, 150 eV screening cutoff): 19 s on 16 vCPUs (AMD EPYC).", "Our DFT code, DD-RSH-CAM single point (10 atoms, 36 k-points): 67 s on 16 vCPUs (AMD EPYC).", "Our DFT code, DD-RSH-CAM's screened stand-in single point with band energies (10 atoms, 36 k-points, bands at 5 k-points): 90 s on 16 vCPUs (AMD EPYC).", "Our DFT code, r²SCAN single point, 2 runs (10 atoms): 7 s (36 k-points) and 39 s (150 k-points) on 4 vCPUs.", "Our DFT code, r²SCAN single point with band energies (10 atoms, 36 k-points, bands at 102 k-points): 7 s on 16 vCPUs (Intel Xeon).", "Our DFT code, r²SCAN single point with band energies, 4 runs (10 atoms): from 8 s (72 k-points, bands at 4 k-points) to 15 s (36 k-points, bands at 46 k-points) on 4 vCPUs (Intel Xeon), summing to 48 s.", "Our DFT code, HSE06 single point with band energies (10 atoms, 36 k-points, bands at 5 k-points): 73 s on 16 vCPUs (AMD EPYC).", "Our DFT code, r²SCAN DFPT Γ-point phonons, permittivity and Born charges with their ground state (10 atoms, 60 k-points, further k-points of its own for the field's response): 84 s on 4 vCPUs (AMD EPYC 9R45).", "pydefect, finite-size charge corrections, 10 runs: 2 to 3 s each on 4 vCPUs, summing to 23 s.", "Its runs, timed or not, include those on the perfect crystal, and the semilocal search for the defect's structures."]}}